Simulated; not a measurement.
{"formula": "CuAl3P2Se2", "space_group": "P-4m2", "property": "core-level binding energy in X-ray photoemission", "of": {"line": "Cu 2p3/2"}, "method": {"name": "HSE06 without the valence electrons' spin–orbit coupling, with a core electron taken out of one atom in a supercell of 64 atoms, and the valence electrons relaxed (ΔSCF)", "program": "dft", "known_error": "In our tests without moments, this calculation in HSE06 put 15 measured lines of elements past Ti too low by 0.4 to 2.8 eV, so only differences between one element's crystals should be set against measurements."}, "notes": ["The hole leaves the supercell charged. The DFT code adds 0.26 eV for its periodic images, with the electrons' permittivity of 7.1 to 7.4 that it gives in r²SCAN.", "Counted from the valence band's top, an energy tells as much of that top as of the atom's charge, and a spectrum that is counted from the Fermi level would lie higher.", "The energies are the calculation's own, with no measured line to set their scale. In the supercell, the DFT code's search for a lower state of the electrons was off. Satellites, vibrations and surfaces are left out.", "The remaining notes are on the crystal's structure and ground state.", "r²SCAN puts Cu's and Ag's filled d levels too high, so such a compound's gap is typically 0.6 to 1.1 eV too narrow, and can close."], "values": {"binding_energy_from_the_valence_band_top_eV": 929.48, "counted_from": "the valence band's top"}, "structure": {"cell": {"a": 3.891, "c": 11.126}, "sites": [["Cu", "1a", 0, 0, 0], ["Al", "1d", 0, 0, 0.5], ["Al", "2f", 0.5, 0.5, 0.2558], ["P", "2g", 0, 0.5, 0.3773], ["Se", "2g", 0, 0.5, 0.8731]], "relaxed_in": "r²SCAN", "starting_structure": "a calculated one, made by putting other elements into a structure from the Materials Project or the Crystallography Open Database and relaxing it with the learned potential PET-OMat"}, "ground_state": {"method": "r²SCAN", "program": "dft", "energy_above_hull_meV_per_atom": 6, "magnetic_order": "none"}, "notes_on_the_results": {"notes": ["The same calculation in plain r²SCAN gives 935.41 eV. Part of that difference is the core's own, and alike in all of the element's crystals."]}, "run_times": {"this_property": ["HSE06 single point (8 atoms, 64 k-points): 14 s on 16 vCPUs (AMD EPYC).", "r²SCAN DFPT permittivity and Born charges with their ground state (8 atoms, 196 k-points, further k-points of its own for the field's response): 20 s on 16 vCPUs (AMD EPYC).", "pydefect, image-charge correction: 2 s on 4 vCPUs (AMD EPYC).", "HSE06 ΔSCF core-level binding energy from a ground state and a spin-polarised core-hole run (64 atoms, 8 k-points): 28 min on 32 vCPUs (Intel Xeon).", "r²SCAN single point (8 atoms, 64 k-points): 8 s on 4 vCPUs (AMD EPYC).", "r²SCAN ΔSCF core-level binding energy from a ground state and a spin-polarised core-hole run (64 atoms, 8 k-points): 94 s on 16 vCPUs (AMD EPYC).", "Together these used 15 vCPU-hours."]}}